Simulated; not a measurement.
{"formula": "CoNiRh", "space_group": "I4mm", "property": "magnetocrystalline anisotropy and orbital moments", "method": {"name": "r²SCAN with spin–orbit coupling, in the projected form, by second variation, summed by tetrahedra", "program": "dft", "known_error": "On 20 ferromagnetic metals in our tests, given their measured structures and orders, it had the measured easy direction for 16 and the anisotropy constant within a factor of two for 10, but another order can reverse its sign. r²SCAN has no unique form for spins that can tilt. On 60 random magnets with small cells, in the DFT code but with smearing, older PAW data and coarser k-meshes, the spin–orbit part in its multicollinear form, which we trust less, differed from the projected form's by a median of 21%, and had the other sign for 6. In the projected form, second variation came within 10% of self-consistent runs for 56 of the 58 of those that had both."}, "notes": ["The anisotropy field is 2K/M, the magnetic hardness is √(K/μ₀M²), and the bound on the energy product is for a coercivity as large as that field.", "The anisotropy is for 0 K, and includes the dipolar energy. We haven't tested the orbital moments against measurements.", "The remaining notes are on the crystal's structure and ground state.", "r²SCAN puts the magnetic metals Cr, Fe and Co too low in energy beside many of their compounds, so one that has been made can seem unstable, most of all where that element is among its competing phases.", "r²SCAN can give a metal moments that are too large, or that the real one lacks, and can choose the wrong order."], "caution": "The crystal's structure or ground state is in some doubt; see the notes after the results.", "structure": {"cell": {"a": 2.607, "c": 10.539}, "sites": [["Co", "2a", 0, 0, 0], ["Ni", "2a", 0, 0, 0.3451], ["Rh", "2a", 0, 0, 0.6697]], "relaxed_in": "r²SCAN", "starting_structure": "a calculated one from the Alexandria database"}, "values": {"anisotropy_constant_MJ_per_m3": 1.53, "anisotropy_energy_meV_per_magnetic_atom": 0.17, "easy_axis": "c", "direction_is_clear_of_the_k_point_error": true, "anisotropy_field_T": 3.2, "magnetic_hardness_parameter": 1.15, "bound_on_the_energy_product_kJ_per_m3": 289, "spin_magnetisation_T": 1.2, "orbital_moments_μB": {"spins along c": {"Co": 0.089, "Ni": 0.055, "Rh": 0.057}, "spins along a": {"Co": 0.08, "Ni": 0.054, "Rh": 0.066}}}, "ground_state": {"method": "r²SCAN", "program": "dft", "energy_above_hull_meV_per_atom": 45, "magnetic_order": "ferromagnetic"}, "notes_on_the_results": {"notes": ["Spin–orbit coupling is added to the collinear state by second variation. In r²SCAN the spin moments within atomic spheres are Co 2.15, Ni 0.91, Rh 0.86 μB. The magnetic atoms are taken to be those of Co and Ni.", "The easy axis is c. Spins at right angles to it, along a, cost 0.171 meV per magnetic atom more, so K = 1.53 MJ/m³, to within about 0.22 from the k-points and how they are summed.", "In meV per magnetic atom, the energy along a less that along c is made of +0.173 from spin–orbit coupling in second variation with smearing, +0.007 from removing the smearing and −0.008 from the dipolar fields between the atoms (without a sample's shape). Half the change in each element's spin–orbit energy is Co +0.028, Ni −0.125, Rh +0.268. That splits what two elements cause together equally between them, and would add up to the first part if second order were exact.", "Orbital moments are means over a site's atoms, projected on orthogonalised (Löwdin) atomic orbitals, in second variation, and positive where parallel to the atom's spin.", "The dipolar part is summed over the spin density of the run without spin–orbit coupling. It leaves out each atom's field on itself, taking an atom to be all the points that lie nearest to it.", "In its projected form, r²SCAN sees the spin density only along the direction that is being tested, so a tilt of the spins away from that direction has no exchange field.", "The finest k-mesh has 30,375 points. The directions' energies are summed on it by tetrahedra, which have no smearing but converge more slowly with the k-mesh. The density, the spin and orbital moments and the elements' shares have a Gaussian smearing of 0.1 eV. The PAW data and the cutoff, of 561 eV, are the defaults of the DFT code.", "The remaining notes are on the crystal's structure and ground state.", "The ground state leaves out spin–orbit coupling, which is strong on Rh, and can change or remove the moments, and with them the order and any gap."]}, "run_times": {"this_property": ["r²SCAN single point (3 atoms, 1,125 k-points, spin-polarised): 11 s on 4 vCPUs (Intel Xeon).", "NumPy and SciPy, dipolar sum over the spin density: 1 s on 4 vCPUs (Intel Xeon).", "r²SCAN single point with force-theorem magnetic anisotropy, continued from the converged state, 2 runs (3 atoms, 1,125 k-points, spin-polarised): 78 s (9,000-point k-mesh for the non-self-consistent bands) and 2.9 min (30,375-point k-mesh for the non-self-consistent bands) on 4 vCPUs (Intel Xeon).", "Together these used 18 vCPU-minutes."]}}